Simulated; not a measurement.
{"formula": "ZnInGeAs3", "space_group": "Cm", "property": "Seebeck coefficient against doping and temperature", "of": {"carriers": "holes"}, "method": {"name": "Boltzmann equation at a constant relaxation time, on HSE06's bands with spin–orbit coupling, as our own script fitted them to its levels and r²SCAN's", "program": "The DFT code and BoltzTraP2 26.3.1", "known_error": "In our tests on five undoped semimetals at 300 K, it had the wrong sign in two, and missed the measured coefficients by 8 to 79 μV/K, while it gave another, Fe₂VAl, a false gap of about 1 eV. In later tests with the DFT code on ScAs and WSi₂, whose bands overlap by over 1 eV, it had the right signs, and missed their small coefficients by up to 7 μV/K. In our tests on 16 doped crystals with gaps under 1 eV in r²SCAN, it missed 66 measured coefficients by 20 μV/K in the median, and nine in ten by under 70."}, "notes": ["The undoped values hang on the gap, and the coefficient above all on the assumption that electrons and holes have the same relaxation time. At 300 K they hold only for a perfect crystal, since a real one's defects can outnumber so few carriers.", "Each mass is that of one parabolic band with as many holes and the same conductivity or Seebeck coefficient. Those are of the holes alone, and count the undoped crystal's own among them.", "The values without an axis are for grains of all orientations side by side. In so low a symmetry the axes are the conductivity's principal ones, which are found anew at each doping and temperature.", "While one sign of carrier conducts, the coefficient depends on how the relaxation time changes with energy, and not on its length. The second set of values has scattering in proportion to the density of states, which in doped crystals missed measurements by more, nearly always falling short, and sometimes had the wrong sign.", "Doping only moves the Fermi level in the static crystal's bands, which is crude at 10²¹ per cm³. Phonon drag and polarons are left out, and whether the crystal can be so doped or so heated isn't calculated."], "caution": "Some of these results are doubtful; see the notes after them.", "values": {"net_doping_per_cm3": [1e+18, 1e+19, 1e+20, 1e+21], "seebeck_coefficient_microvolt_per_K": {"300 K": [345, 178, 74, 31], "600 K": [194, 290, 145, 62], "900 K": [-77, 238, 203, 90]}, "seebeck_coefficient_with_scattering_by_density_of_states_microvolt_per_K": {"300 K": [220, 78, 22, 13], "600 K": [-238, 95, 54, 27], "900 K": [-152, -144, 68, 39]}, "seebeck_coefficient_by_axis_microvolt_per_K": {"best conducting": {"300 K": [334, 168, 68, 26], "600 K": [250, 279, 135, 52], "900 K": [-55, 245, 190, 76]}, "second": {"300 K": [381, 205, 81, 32], "600 K": [160, 311, 157, 65], "900 K": [-74, 252, 215, 94]}, "third": {"300 K": [365, 198, 102, 49], "600 K": [-57, 323, 189, 94], "900 K": [-165, 160, 259, 130]}}, "conductivity_over_relaxation_time_1e18_per_ohm_m_s": {"300 K": [0.14, 1.2, 7.8, 52], "600 K": [0.15, 0.9, 7.2, 51], "900 K": [0.71, 0.94, 6.6, 50]}, "conductivity_over_relaxation_time_by_axis_1e18_per_ohm_m_s": {"best conducting": {"300 K": [0.32, 2.5, 16, 86], "600 K": [0.29, 1.9, 14, 84], "900 K": [1.2, 1.8, 12, 81]}, "second": {"300 K": [0.078, 0.75, 6.4, 48], "600 K": [0.12, 0.67, 6.0, 48], "900 K": [0.6, 0.77, 5.7, 47]}, "third": {"300 K": [0.019, 0.17, 1.6, 21], "600 K": [0.048, 0.17, 1.7, 22], "900 K": [0.32, 0.27, 1.8, 23]}}, "undoped_seebeck_coefficient_microvolt_per_K": {"300 K": -278, "600 K": -161, "900 K": -126}, "undoped_seebeck_coefficient_with_scattering_by_density_of_states_microvolt_per_K": {"300 K": -417, "600 K": -208, "900 K": -143}, "undoped_seebeck_coefficient_by_axis_microvolt_per_K": {"best conducting": {"300 K": -169, "600 K": -107, "900 K": -110}, "second": {"300 K": -368, "600 K": -192, "900 K": -122}, "third": {"300 K": -439, "600 K": -270, "900 K": -190}}, "undoped_conductivity_over_relaxation_time_1e18_per_ohm_m_s": {"300 K": 0.0051, "600 K": 0.17, "900 K": 0.76}, "undoped_conductivity_over_relaxation_time_by_axis_1e18_per_ohm_m_s": {"best conducting": {"300 K": 0.0079, "600 K": 0.26, "900 K": 1.3}, "second": {"300 K": 0.0047, "600 K": 0.15, "900 K": 0.64}, "third": {"300 K": 0.0028, "600 K": 0.087, "900 K": 0.35}}, "undoped_carriers_of_each_sign_per_cm3": {"300 K": 6400000000000000.0, "600 K": 3.8e+17, "900 K": 2.8e+18}, "fermi_level_below_the_valence_band_top_eV": {"300 K": [-0.03, 0.04, 0.16, 0.45], "600 K": [-0.14, -0.02, 0.14, 0.44], "900 K": [-0.2, -0.11, 0.09, 0.43]}, "conductivity_mass_in_electron_masses": {"300 K": [0.2, 0.24, 0.36, 0.55], "600 K": [0.3, 0.32, 0.39, 0.55], "900 K": [0.38, 0.38, 0.43, 0.56]}, "seebeck_mass_in_electron_masses": {"300 K": [0.31, 0.37, 0.55, 1.0], "600 K": [0.47, 0.49, 0.63, 1.1], "900 K": [0.61, 0.62, 0.72, 1.1]}, "highest_power_factor_over_relaxation_time_1e10_W_per_m_K2_s": {"300 K": 5.8, "600 K": 20, "900 K": 41}, "doping_at_that_power_factor_per_cm3": {"300 K": 5e+20, "600 K": 6e+20, "900 K": 9e+20}, "seebeck_coefficient_at_that_power_factor_microvolt_per_K": {"300 K": 46, "600 K": 77, "900 K": 95}, "with_a_coefficient_of_at_least_100_microvolt_per_K": {"highest_power_factor_over_relaxation_time_1e10_W_per_m_K2_s": {"300 K": 4.4, "600 K": 19, "900 K": 41}, "doping_at_that_power_factor_per_cm3": {"300 K": 5e+19, "600 K": 3e+20, "900 K": 8e+20}, "seebeck_coefficient_at_that_power_factor_microvolt_per_K": {"300 K": 101, "600 K": 101, "900 K": 101}}, "gap_of_these_bands_eV": 0.25}, "structure": {"cell": {"a": 13.531, "b": 4.082, "c": 5.804, "beta": 115.29}, "sites": [["Zn", "2a", 0, 0, 0], ["In", "2a", 0.3321, 0, 0.3172], ["Ge", "2a", 0.662, 0, 0.6373], ["As", "2a", 0.1545, 0, 0.8793], ["As", "2a", 0.5065, 0, 0.229], ["As", "2a", 0.8328, 0, 0.5982]], "relaxed_in": "r²SCAN+rVV10", "starting_structure": "a calculated one from the Alexandria database"}, "ground_state": {"method": "r²SCAN+rVV10", "program": "dft", "energy_above_hull_meV_per_atom": 26, "magnetic_order": "none"}, "notes_on_the_results": {"notes": ["The bands are r²SCAN's, corrected by a fit to HSE06's own levels at 81 k-points. Near the edges the fit misses a point that is left out of it by about 29 meV, on average.", "The bands have a gap of 0.25 eV, against a gap of 0.02 eV in r²SCAN with spin–orbit coupling. HSE06 was made self-consistent on a thin k-mesh, which can widen a narrow gap by about 0.05 eV.", "Within 0.3 eV of their top, the valence bands have maxima at Γ (one valley) and at Γ (one valley, 0.18 eV lower).", "The sums count the calculated bands' states within 1.2 eV of the band edges, with BoltzTraP2's limit on the Fermi function's argument (fd._FD_XMAX) set to 60. For the second set, our script finds the mean squared velocity at each energy in bins of 0.005 meV, on up to eight randomly shifted k-meshes.", "BoltzTraP2 interpolated the bands from 552 k-points that symmetry leaves distinct, and misses further points near the edges by about 3 meV. As a check, the sums were repeated with those further points in the interpolation, and on a coarser mesh of the interpolated bands, each time with other random shifts. That changes the given tables of Seebeck coefficients and conductivities by 5% or less, with a coefficient's size taken as at least 86 μV/K and at most 500.", "If the real crystal has a gap, even HSE06 may leave it too narrow or closed, since the structure was relaxed without one, which can move the bonds that set it.", "The undoped crystal's own electrons and holes change the coefficient by 10 μV/K or more up to 10¹⁸ per cm³ at 600 K and up to 10¹⁹ at 900 K, and the second set's often at heavier doping and lower temperature too. Those values, of which some even have their sign reversed, hang on the gap, and on giving electrons and holes the same relaxation time.", "The highest power factor is sought among the dopings of 10¹⁷ to 10²¹ per cm³ that give the coefficient the carriers' own sign, and leave the Fermi level within 0.5 eV of the gap. At 300, 600 and 900 K its coefficient is under 100 μV/K in size, so the carriers' own conduction of heat would leave a poor thermoelectric.", "The remaining notes are on the crystal's structure and ground state.", "The ground state's bands, in r²SCAN+rVV10, touch or overlap only slightly, and that functional can close a real gap."]}, "run_times": {"this_property": ["r²SCAN single point, 2 runs (6 atoms): 9 s (64 k-points) and 33 s (576 k-points) on 4 vCPUs.", "r²SCAN single point with band energies, 2 runs (6 atoms, 320 k-points): 16 s (bands at 414 k-points) and 26 s (bands at 1,353 k-points) on 16 vCPUs (AMD EPYC).", "r²SCAN single point with band energies (6 atoms, 320 k-points, bands at 15 k-points): 12 s on 4 vCPUs (AMD EPYC).", "r²SCAN+SOC single point with band energies, 10 runs (6 atoms, 360 k-points): from 22 s (bands at 15 k-points) to 45 s (bands at 128 k-points) on 16 vCPUs (AMD EPYC), summing to 5.8 min.", "Gaussian-process model of a hybrid's correction to the bands, 5 runs: 3 s each on 4 vCPUs (AMD EPYC), summing to 15 s.", "HSE06+SOC single point with band energies, 4 runs (6 atoms, 36 k-points, light settings): from 1.8 min to 2.4 min (both of those: bands at 16 k-points) on 16 vCPUs (AMD EPYC), summing to 8.4 min.", "BoltzTraP2, band interpolation and Boltzmann transport, 3 runs (6 atoms, 8 bands): from 42 s (588 irreducible k-points) to 68 s (552 irreducible k-points) on 4 vCPUs (Intel Xeon), summing to 2.6 min.", "BoltzTraP2, band interpolation and search for valleys (6 atoms, 8 bands, 552 irreducible k-points): 39 s on 4 vCPUs (AMD EPYC).", "Together these used 4.3 vCPU-hours."]}}